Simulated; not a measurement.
{"reaction": "Pb(NEtMe)4 → Pb(NHMe)(NEtMe)3 + C2H4", "what": "Loss of an alkene from NEtMe in tetrakis(ethylmethylamido)lead, in the gas", "ligands": {"NEtMe": "ethylmethylamido", "NHMe": "methylamido"}, "about": "Each species is calculated as one uncharged molecule in vacuum, in its lowest form found, whatever its form in a real solid, liquid or vapour. Molecules are chosen to fill series, and some have never been made.", "series": ["Loss of an alkene from NEtMe in M(NEtMe)4, in the gas", "Loss of an alkene from X in PbX4, in the gas"], "method": {"program": "The DFT code, in Gaussian basis sets, with all electrons and scalar relativity (X2C).", "structures": "Shapes, conformers and spins were searched with the learned potential OrbMol-v2. The lowest few of each spin were then relaxed in PBE0-D3(BJ), which also gave the harmonic vibrations. That used x2c-TZVPPall on C and H, and the energies' basis on other atoms.", "energies": "Single points on those structures, each with a search for lower electronic states, in x2c-TZVPPall (quadruple zeta from K on) with added diffuse functions, and with no counterpoise correction. Open shells are unrestricted, and so is a singlet where that lowers it. Each species has the spin that is lowest in ωB97M-V, which is the main method. ωB97M(2) is a double hybrid.", "thermal_terms": "An ideal gas at 1 bar, of rigid rotors with PBE0-D3(BJ)'s unscaled harmonic vibrations. The entropy of modes under about 100 cm⁻¹ is damped by Grimme's formula. Only one conformer counts, so entropies and free energies of floppy molecules are rough. All the methods share these terms, and the spin–orbit shift.", "charges_and_bond_orders": "Intrinsic charges and spin populations come from the DFT code's own form of intrinsic atomic orbitals, and bond orders are Wiberg–Mayer indices in similar orbitals.", "spin_orbit_coupling": "Its shift is that of self-consistent two-component PBE0, in a triple-zeta basis with spin–orbit core potentials on heavy atoms. A light degenerate radical has its first-order lowering instead, and a free F, Cl or Br atom has its hydride's shift plus that lowering (an atom's from the DFT code's built-in PBE atom)."}, "check_against_measurements": "This kind of step is unchecked, as the check had no such case. On 16 measured enthalpies of reductive elimination (of H2, CH4, SiH4 or a halogen, mostly from groups 13 and 14), ωB97M-V is off by a mean of 11 kJ/mol (3.7%), and passes the marks that were set beforehand.", "check_of_the_search": "Of 139 random reactions that were searched again, with 2.5 times the effort and other random starts, 0 of 263 species and 2 of 32 saddles came out over 4 kJ/mol lower. The largest fall in a barrier was 41 kJ/mol (13%). The reaction enthalpies moved by a mean of 0.1 kJ/mol (0.04%). That leaves out 1 whose repeat hadn't ended.", "products_less_reactants": {"enthalpy_at_298_K_kJ_per_mol": {"ωB97M-V": 74.9, "PBE0-D3(BJ)": 88.2, "r²SCAN-D4": 79.5, "ωB97M(2)": 79.0}, "agreement": "The 4 values agree on its sign. They span 13 kJ/mol, or 18% of ωB97M-V's.", "its_parts_kJ_per_mol": {"ωB97M-V electronic energy": 85.2, "spin–orbit shift": 0.2, "PBE0-D3(BJ) zero-point energy": -13.3, "heating to 298 K": 2.8}, "PBE0-D3(BJ)_entropy_at_298_K_J_per_mol_K": 167, "ωB97M-V_Gibbs_energy_at_1_bar_kJ_per_mol": {"298 K": 25, "500 K": -10, "700 K": -45}, "D3(BJ)_dispersion's_part_of_PBE0's_value_kJ_per_mol": 13.9}, "barrier": {"path": "One step, in the reactant's spin, in which a hydrogen moves from the alkyl group's second carbon to the ligand's donor atom, whose bond to that group breaks. No other mechanism was searched, and one may be faster.", "search": "It's the lowest found in 48 tries with the learned potential OrbMol-v2, refined in PBE0-D3(BJ). Only the potential's own saddle, which lies close by, was followed downhill to both sides.", "check_against_measurements": "This kind of step is unchecked, as the check had no such case. A check on 9 measured activation energies (of β-hydride elimination from alkyls of B, Al and Ga, and of the decay of SiH4, Si2H6 and GeH4) missed its marks, as only 5 gave a saddle in PBE0. With ωB97M-V added for such saddles, 9 of the same cases give one, and ωB97M-V is off by a mean of 10 kJ/mol (6.3%), and most on Si2H6, whose saddle lies under its products. Its changes between like molecules are 83% off, and too few are clear for a verdict.", "from_the_separate_reactants_to_the_saddle_without_tunnelling": {"enthalpy_at_298_K_kJ_per_mol": {"ωB97M-V": 256.2, "PBE0-D3(BJ)": 228.4, "r²SCAN-D4": 208.6, "ωB97M(2)": 249.9}, "agreement": "The 4 values agree on its sign. They span 48 kJ/mol, or 19% of ωB97M-V's.", "its_parts_kJ_per_mol": {"ωB97M-V electronic energy": 272.7, "spin–orbit shift": 0.3, "PBE0-D3(BJ) zero-point energy": -17.0, "heating to 298 K": 0.2}, "PBE0-D3(BJ)_entropy_at_298_K_J_per_mol_K": 2, "ωB97M-V_Gibbs_energy_at_1_bar_kJ_per_mol": {"298 K": 256, "500 K": 256, "700 K": 256}, "D3(BJ)_dispersion's_part_of_PBE0's_value_kJ_per_mol": -0.4}, "saddle_in_PBE0-D3(BJ)": {"imaginary_wavenumber_cm⁻¹": 1339, "breaking": [{"bond": "C–H", "length_Å": 1.626, "order": 0.32}, {"bond": "N–C", "length_Å": 1.528, "order": 0.9}], "forming": [{"bond": "N–H", "length_Å": 1.178, "order": 0.55}], "moving_hydrogen's_intrinsic_charge_e": 0.26, "centre's_intrinsic_charge_e": 1.15, "atoms_Å": "Pb 0.000 0.000 0.000; C -1.899 -2.636 -0.935; C -2.359 -2.025 0.369; N -2.008 -0.631 0.498; C -2.507 -0.055 1.726; H -0.808 -2.649 -1.014; H -2.294 -2.079 -1.786; H -2.237 -3.670 -1.017; H -1.994 -2.636 1.213; H -3.457 -2.087 0.419; H -3.605 -0.087 1.725; H -2.172 -0.582 2.635; H -2.206 0.991 1.803; C 3.325 0.148 -0.185; C 2.831 -1.249 0.120; N 1.573 -1.258 0.834; C 1.158 -2.601 1.159; H 3.361 0.750 0.725; H 4.326 0.116 -0.616; H 2.687 0.661 -0.910; H 2.795 -1.843 -0.810; H 3.568 -1.755 0.761; H 0.202 -2.593 1.687; H 1.065 -3.273 0.291; H 1.897 -3.055 1.832; C 1.427 0.155 -4.064; C 0.602 -0.639 -3.116; N 0.134 0.511 -2.226; C -1.178 1.024 -2.664; H 1.059 0.266 -5.079; H 0.928 1.116 -2.851; H 2.502 0.012 -4.006; H 1.153 -1.348 -2.491; H -0.265 -1.151 -3.538; H -1.124 1.260 -3.731; H -1.968 0.293 -2.493; H -1.423 1.932 -2.113; C 0.272 4.343 0.569; C 0.771 2.955 0.199; N 0.116 1.912 0.965; C 0.609 1.826 2.323; H -0.808 4.408 0.427; H 0.753 5.099 -0.057; H 0.492 4.589 1.609; H 0.579 2.793 -0.866; H 1.868 2.922 0.320; H 0.137 0.997 2.854; H 0.362 2.740 2.877; H 1.698 1.683 2.390"}}, "rates": {"method": "Transition-state theory for this one path, with no tunnelling or recrossing. It's capped where the step or its reverse would outrun the collisions of hard spheres 5 Å across. It's the forward rate alone, in the high-pressure limit, so a small molecule at a reactor's pressure can be far slower, and a surface far faster. The rates aren't checked against measurements, and an error of 10 kJ/mol changes one 8-fold at 300 °C. The methods share their entropies, whose error can be tenfold too, and isn't in the spread.", "200 °C": {"log10_of_the_rate_per_s": {"ωB97M-V": -15.2, "PBE0-D3(BJ)": -12.2, "r²SCAN-D4": -10.0, "ωB97M(2)": -14.5}, "spread_across_methods_in_powers_of_ten": 5.3, "in_ωB97M-V": {"set_by": "the saddle", "ΔH_kJ_per_mol": 257, "log10_of_the_prefactor_of_exp(−ΔH/RT)_per_s": 13.1}}, "300 °C": {"log10_of_the_rate_per_s": {"ωB97M-V": -10.2, "PBE0-D3(BJ)": -7.7, "r²SCAN-D4": -5.9, "ωB97M(2)": -9.6}, "spread_across_methods_in_powers_of_ten": 4.3, "in_ωB97M-V": {"set_by": "the saddle", "ΔH_kJ_per_mol": 257, "log10_of_the_prefactor_of_exp(−ΔH/RT)_per_s": 13.2}}, "400 °C": {"log10_of_the_rate_per_s": {"ωB97M-V": -6.7, "PBE0-D3(BJ)": -4.5, "r²SCAN-D4": -3.0, "ωB97M(2)": -6.2}, "spread_across_methods_in_powers_of_ten": 3.7, "in_ωB97M-V": {"set_by": "the saddle", "ΔH_kJ_per_mol": 257, "log10_of_the_prefactor_of_exp(−ΔH/RT)_per_s": 13.2}}}, "species": [{"species": "Pb(NEtMe)4", "name": "tetrakis(ethylmethylamido)lead", "formula": "C12H32N4Pb", "spin": "singlet", "starts_relaxed": {"by the learned potential": 48, "by DFT, until clearly higher": 2}, "in_PBE0-D3(BJ)": {"bonds_to_the_centre": [{"ligand": "NEtMe", "count": 2, "distances_Å": {"Pb–N": 2.141}, "bond_order": 0.75, "relaxed_force_constant_N_per_m": 190, "ligand's_intrinsic_charge_e": -0.33}, {"ligand": "NEtMe", "count": 1, "distances_Å": {"Pb–N": 2.127}, "bond_order": 0.77, "relaxed_force_constant_N_per_m": 203, "ligand's_intrinsic_charge_e": -0.31}, {"ligand": "NEtMe", "count": 1, "distances_Å": {"Pb–N": 2.171}, "bond_order": 0.69, "relaxed_force_constant_N_per_m": 169, "ligand's_intrinsic_charge_e": -0.31}], "angles_degrees": {"N–Pb–N": [104, 110, 114, 115]}, "centre's_charge_e": {"intrinsic": 1.25, "Bader": 1.7}, "dipole_moment_D": 1.0, "highest_filled_level_eV": -5.68, "orbital_gap_eV": 4.28, "zero_point_energy_kJ_per_mol": 1152.8, "entropy_at_298_K_J_per_mol_K": 714, "strongest_harmonic_infrared_bands_[cm⁻¹,km/mol]": [[1011, 120], [2920, 98], [2935, 119], [2940, 86], [2952, 332]], "atoms_Å": "Pb 0.000 0.000 0.000; C 0.430 2.764 -3.345; C -0.266 1.685 -2.530; N 0.677 0.803 -1.866; C 1.268 -0.168 -2.759; H 1.080 3.361 -2.704; H 1.040 2.339 -4.144; H -0.306 3.426 -3.808; H -0.950 1.120 -3.188; H -0.894 2.163 -1.773; H 1.926 -0.847 -2.212; H 0.527 -0.780 -3.300; H 1.888 0.328 -3.514; C -3.492 1.950 1.721; C -2.234 1.096 1.754; N -1.251 1.534 0.778; C -0.507 2.700 1.208; H -3.949 1.912 0.731; H -3.278 2.994 1.955; H -4.217 1.589 2.454; H -1.819 1.101 2.775; H -2.509 0.059 1.540; H -1.181 3.555 1.334; H 0.229 2.982 0.452; H 0.029 2.555 2.159; C -3.050 -0.757 -1.296; C -2.021 -1.865 -1.321; N -1.135 -1.842 -0.173; C -0.269 -3.004 -0.166; H -2.589 0.235 -1.298; H -3.674 -0.830 -0.404; H -3.696 -0.817 -2.173; H -2.541 -2.834 -1.305; H -1.472 -1.842 -2.279; H 0.418 -2.970 0.681; H 0.329 -3.130 -1.083; H -0.878 -3.910 -0.055; C 0.488 -1.075 3.071; C 1.784 -1.083 2.290; N 1.778 -0.152 1.189; C 3.016 -0.167 0.446; H 0.559 -1.725 3.944; H -0.353 -1.437 2.469; H 0.254 -0.065 3.414; H 2.019 -2.114 1.970; H 2.606 -0.791 2.961; H 3.289 -1.160 0.052; H 3.838 0.155 1.099; H 2.965 0.533 -0.390"}}, {"species": "Pb(NHMe)(NEtMe)3", "name": "tris(ethylmethylamido)(methylamido)lead", "formula": "C10H28N4Pb", "spin": "singlet", "starts_relaxed": {"by the learned potential": 52, "by DFT, until clearly higher": 2}, "in_PBE0-D3(BJ)": {"bonds_to_the_centre": [{"ligand": "NHMe", "count": 1, "distances_Å": {"Pb–N": 2.139}, "bond_order": 0.77, "relaxed_force_constant_N_per_m": 195, "ligand's_intrinsic_charge_e": -0.33}, {"ligand": "NEtMe", "count": 2, "distances_Å": {"Pb–N": 2.138}, "bond_order": 0.78, "relaxed_force_constant_N_per_m": 195, "ligand's_intrinsic_charge_e": -0.29}, {"ligand": "NEtMe", "count": 1, "distances_Å": {"Pb–N": 2.165}, "bond_order": 0.71, "relaxed_force_constant_N_per_m": 167, "ligand's_intrinsic_charge_e": -0.31}], "angles_degrees": {"N–Pb–N": [102, 107, 112, 113, 115]}, "centre's_charge_e": {"intrinsic": 1.24, "Bader": 1.69}, "dipole_moment_D": 0.84, "highest_filled_level_eV": -5.69, "orbital_gap_eV": 4.38, "zero_point_energy_kJ_per_mol": 1005.3, "entropy_at_298_K_J_per_mol_K": 662, "strongest_harmonic_infrared_bands_[cm⁻¹,km/mol]": [[1058, 143], [2939, 210], [2947, 159], [2977, 152], [2991, 152]], "atoms_Å": "Pb 0.000 0.000 0.000; C 1.093 -1.285 -2.581; N 1.289 -1.270 -1.141; H 1.330 -0.347 -3.099; H 0.053 -1.530 -2.811; H 1.709 -2.072 -3.030; H 2.241 -1.006 -0.918; C 2.159 -1.241 2.210; C 1.545 0.075 2.631; N 1.198 0.924 1.510; C 0.707 2.209 1.956; H 2.467 -1.815 3.086; H 3.038 -1.076 1.584; H 1.450 -1.860 1.654; H 0.684 -0.116 3.294; H 2.271 0.633 3.240; H 0.338 2.797 1.114; H -0.106 2.141 2.697; H 1.526 2.768 2.426; C -2.435 0.340 2.202; C -2.615 -0.935 1.411; N -1.387 -1.414 0.827; C -1.591 -2.586 0.007; H -2.155 1.181 1.558; H -3.362 0.618 2.705; H -1.660 0.218 2.961; H -3.409 -0.794 0.656; H -2.989 -1.722 2.084; H -2.331 -2.440 -0.797; H -0.648 -2.902 -0.443; H -1.956 -3.413 0.631; C 1.219 2.525 -1.838; C -0.194 2.145 -2.222; N -0.956 1.581 -1.128; C -2.294 1.236 -1.555; H 1.811 1.652 -1.547; H 1.730 2.995 -2.681; H 1.225 3.225 -1.002; H -0.172 1.479 -3.101; H -0.726 3.051 -2.553; H -2.821 2.144 -1.876; H -2.866 0.802 -0.735; H -2.328 0.531 -2.402"}}, {"species": "C2H4", "name": "ethylene", "formula": "C2H4", "smiles": "C=C", "spin": "singlet"}], "run_times": ["search over shapes, conformers and spins, with the learned potential OrbMol-v2, 3 runs (6 to 49 atoms): 14 to 1,050 s each on 4 vCPUs (AMD EPYC).", "PBE0-D3(BJ) relaxations and vibrations, in the DFT code (49 atoms): 1,229 s on 32 vCPUs (Intel Xeon).", "single points in four functionals, with PBE0's charges and bond orders, in the DFT code, 2 runs (49 atoms): 306 to 516 s each on 32 vCPUs (AMD EPYC, Intel Xeon).", "PBE0-D3(BJ) relaxations and vibrations, in the DFT code (43 atoms): 1,019 s on 16 vCPUs (AMD EPYC).", "single points in four functionals, with PBE0's charges and bond orders, in the DFT code (43 atoms): 449 s on 16 vCPUs (AMD EPYC).", "PBE0-D3(BJ) relaxations and vibrations, in the DFT code (6 atoms): 10 s on 4 vCPUs (AMD EPYC).", "single points in four functionals, with PBE0's charges and bond orders, in the DFT code (6 atoms): 17 s on 4 vCPUs (AMD EPYC).", "PBE0 single points without and with spin–orbit coupling, in the DFT code, 3 runs (43 to 49 atoms): 49 to 65 s each on 16 vCPUs (AMD EPYC, Intel Xeon).", "PBE0 single points without and with spin–orbit coupling, in the DFT code (6 atoms): 3 s on 4 vCPUs (AMD EPYC).", "search for the saddle point, with the learned potential OrbMol-v2 (49 atoms): 2,132 s on 4 vCPUs (AMD EPYC).", "PBE0-D3(BJ) saddle search and vibrations, in the DFT code (49 atoms): 802 s on 32 vCPUs (Intel Xeon)."]}